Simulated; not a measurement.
{"formula": "Sc4Hf2C3S3", "space_group": "C2/c", "property": "Bader charges", "method": {"name": "r²SCAN, with Bader's analysis of the density", "program": "our DFT code", "known_error": "In our tests on over 100 crystals, our DFT code's and VASP's mean charges of an element differed by 0.01 e in the median, and by about 0.3 e at most, in perchlorates, where our DFT code's match a calculation with all the electrons."}, "notes": ["A Bader charge is not an oxidation state: in a salt it's usually smaller, and in an alloy it also counts how the atoms share the space.", "Our own script averages the atoms' charges, and gives any maximum of the density on a bond between two like atoms of a non-metal or metalloid to those atoms.", "Electrons between the atoms, as in an electride, count as an atom's unless the density has a maximum there.", "The values leave out spin–orbit coupling."], "structure": {"cell": {"a": 10.257, "b": 5.927, "c": 12.432, "beta": 106.04}, "sites": [["Sc", "8f", 0.118, 0.0797, 0.1036], ["Sc", "8f", 0.2137, 0.086, 0.3962], ["Hf", "8f", 0.0526, 0.415, 0.9014], ["C", "4c", 0.25, 0.25, 0], ["C", "8f", 0.0799, 0.2602, 0.5], ["S", "4e", 0, 0.9147, 0.25], ["S", "8f", 0.1656, 0.4179, 0.25]], "relaxed_in": "r²SCAN", "starting_structure": "a calculated one from the Open Quantum Materials Database"}, "values": {"mean_charges_e": {"Sc": 1.72, "Hf": 1.99, "C": -2.21, "S": -1.41}, "mean_basin_volumes_Å3": {"Sc": 9.8, "Hf": 12.3, "C": 16.8, "S": 22.5}}, "ground_state": {"method": "r²SCAN", "program": "our DFT code", "energy_above_hull_meV_per_atom": 54, "magnetic_order": "none"}, "run_times": {"this_property": ["Our DFT code, r²SCAN single point with Bader charges (24 atoms, 288 k-points): 19 s on 16 vCPUs (AMD EPYC)."]}}